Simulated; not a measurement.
{"formula": "BaLaAu2Sn2", "space_group": "P-3m1", "property": "Mössbauer parameters", "of": {"nucleus": "197Au"}, "method": {"name": "r²SCAN", "program": "dft", "known_error": "Those of linear gold(I) were 11 to 38% too small, and those of square-planar gold(III) up to 1.9 mm/s off, most of all where the measured one is near zero. These runs use the DFT code's usual PAW data, as the ground state did."}, "notes": ["The hyperfine field rests on the calculated magnetic order, leaves out its orbital and dipolar parts, which can be as large, and isn't given as a value. It has hardly been tested at this nucleus, and may be several times off.", "Spin–orbit coupling is left out, which can move the gradients at and beside Au and Sn. In our tests it moved some heavy elements' by next to nothing, and Bi's in Bi₂Se₃ by over half.", "The gradients are those of the magnetic state, whose order, uneven filling of the orbitals or slight distortion can give a site a gradient or an asymmetry that the structure's symmetry forbids.", "The line was fitted to shifts from −1.47 to +2.45 mm/s, so one outside that range may be further off."], "caution": "The crystal's structure or ground state is in some doubt; see the notes after the results.", "values": {"sites": {"Au": {"isomer_shift_mm_per_s": null, "quadrupole_splitting_mm_per_s": 3.5, "Vzz_1e21_V_per_m2": 33.0, "asymmetry": 0, "Vzz_axis": "along c", "contact_hyperfine_field_T": null}}}, "structure": {"cell": {"a": 4.801, "c": 8.738}, "sites": [["Ba", "1a", 0, 0, 0], ["La", "1b", 0, 0, 0.5], ["Au", "2d", "1/3", "2/3", 0.2902], ["Sn", "2d", "1/3", "2/3", 0.7242]], "relaxed_in": "r²SCAN", "starting_structure": "a calculated one from the Alexandria database"}, "ground_state": {"method": "r²SCAN", "program": "dft", "energy_above_hull_meV_per_atom": 15, "magnetic_order": "ferromagnetic", "kind_of_order_is_decided_in_this_method": false}, "notes_on_the_results": {"notes": ["The parameters are for atoms at rest. Velocities are for the γ ray of 77.3 keV. The splitting has the sign of eQVzz, for the ground level's tabulated quadrupole moment Q of +547 mb (Stone, IAEA, INDC(NDS)-0833, 2021).", "At Au the isomer shift comes out as +3.69 mm/s.", "At Au the calculation gives a contact hyperfine field of −1.1 T, counted as positive along the crystal's net spin moment.", "By Löwdin's projections in the DFT code, Au's d orbitals hold 9.64 electrons, and dxy + dx²−y² − (dxz + dyz)/2 − dz² is −0.07, with z along the axis of Vzz. These counts move charge from anions to cations, so they compare only between sites with like neighbours, and to about 0.03 electron. A positive imbalance makes Vzz more positive, but uneven p orbitals, which aren't counted, often outweigh it.", "The isomer shift is against a source in Pt, from the density at the nucleus by a straight line that is fitted to the measured shifts of 12 sites. It misses those by nearly a fifth of their range, so the shift isn't given as a value.", "The remaining notes are on the crystal's structure and ground state.", "The magnetic order is undecided, since a rougher run with opposed spins, which are slight within the atomic spheres, ended near or below parallel spins and wasn't followed up. DFT often gives a metal weak moments that the real one lacks, so this one's may not be real."]}, "run_times": {"this_property": ["r²SCAN single point with electric field gradients (6 atoms, 2,890 k-points, spin-polarised): 1.7 min on 16 vCPUs (Intel Xeon).", "r²SCAN single point with electric field gradients on a coarser k-mesh as a check (6 atoms, 1,352 k-points, spin-polarised): 2.0 min on 4 vCPUs (Intel Xeon).", "r²SCAN single point (6 atoms, 576 k-points, spin-polarised): 63 s on 4 vCPUs (AMD EPYC).", "Together these used 40 vCPU-minutes."]}}